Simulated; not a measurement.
{"formula": "Sc3Fe2Si3", "space_group": "Cmcm", "property": "phonon-limited electrical resistivity", "method": {"name": "An attempt at harmonic phonons and their coupling to each spin's electrons by linear response in PBEsol, without spin–orbit coupling", "program": "dft", "known_error": "It leaves out magnons and disorder of the spins, and in our tests it gave 0.24 to 0.79 times the measured resistivities of seven magnets that are ordered at 300 K, and Fe's current a polarisation of 21%, against 77% measured in a film (arXiv:2412.20531)."}, "notes": ["It's in PBEsol since we don't run r²SCAN's linear response on magnets.", "The remaining notes are on the crystal's structure and ground state.", "r²SCAN puts the magnetic metals Cr, Fe and Co too low in energy beside many of their compounds, so one that has been made can seem unstable, most of all where that element is among its competing phases.", "r²SCAN can give a metal moments that are too large, or that the real one lacks, and can choose the wrong order."], "values": {"resistivity_300K_microohm_cm": null}, "structure": {"cell": {"a": 3.964, "b": 9.935, "c": 13.013}, "sites": [["Sc", "4c", 0, 0.1347, 0.25], ["Sc", "8f", 0, 0.417, 0.1129], ["Fe", "8f", 0, 0.2849, 0.583], ["Si", "4c", 0, 0.8297, 0.25], ["Si", "8f", 0, 0.1137, 0.0403]], "relaxed_in": "r²SCAN", "starting_structure": "a calculated one from the Materials Project"}, "ground_state": {"method": "r²SCAN", "program": "dft", "energy_above_hull_meV_per_atom": 4, "magnetic_order": "antiferromagnetic"}, "notes_on_the_results": {"notes": ["No value is given. PBEsol loses its moments, so the response would be of another state than the ground state's. Either state may be the real one."]}, "run_times": {"this_property": ["PBEsol single point, 2 runs (16 atoms): 50 s (40 k-points, spin-polarised) and 77 s (450 k-points) on 4 vCPUs (Intel Xeon).", "PBEsol single point (16 atoms, 450 k-points, spin-polarised): 58 s on 16 vCPUs (Intel Xeon).", "PBEsol relaxation (16 atoms, 160 k-points, 7 steps): 13 s on 16 vCPUs (AMD EPYC).", "Together these used 27 vCPU-minutes."]}}